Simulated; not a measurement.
{"formula": "K2NaSnF8", "space_group": "P2/m", "property": "effective masses", "method": {"name": "r²SCAN without spin–orbit coupling or phonons, as the bare bands' conductivity masses, averaged over each edge's carriers at 300 K", "program": "The DFT code and BoltzTraP2 26.3.1"}, "notes": ["A carrier's mass is the harmonic mean over directions.", "The distance to the next band is the least at one k-point, among the states within 0.1 eV of the edge.", "A density-of-states mass is that of one band with both spins which would hold as many carriers.", "The moments are held in their order, which a real crystal may have lost at 300 K. Another order, even of nearly the same energy, can halve or double a heavy mass.", "Values are capped at 50 mₑ. A heavier mass is only rough, and the interpolation's noise can make it far too light.", "Coordinates of k are in the reciprocal axes of the conventional cell.", "The remaining notes are on the crystal's structure and ground state.", "Where the moments lie on non-metals, the gap in r²SCAN can be far narrower than a hybrid functional's.", "r²SCAN can choose the wrong magnetic order, or give one to a crystal that really has none."], "caution": "Some of these results are doubtful; see the notes after them.", "structure": {"cell": {"a": 5.516, "b": 7.039, "c": 5.253, "beta": 90.66}, "sites": [["K", "2i", 0, 0.2536, 0], ["Na", "1g", 0.5, 0, 0.5], ["Sn", "1h", 0.5, 0.5, 0.5], ["F", "2m", 0.1085, 0, 0.3539], ["F", "2n", 0.1935, 0.5, 0.3051], ["F", "4o", 0.3847, 0.2909, 0.7212]], "relaxed_in": "r²SCAN", "starting_structure": "a calculated one from the Alexandria database"}, "values": {"electron_mass_mₑ": "over 50", "electron_masses_by_direction_mₑ": {"at 13° from [10−1]": "over 50", "at 11° from [101]": "over 50", "along b": "over 50"}, "electron_density_of_states_mass_mₑ": 21, "effective_density_of_conduction_states_at_300_K_per_cm3": 2.4e+21, "conduction_bottom_at": "near k = (0.33, 0, −0.37)", "distance_to_the_next_conduction_band_of_its_spin_eV": 3.77, "distance_to_the_conduction_bottom_of_the_other_spin_eV": 3.81, "hole_mass_mₑ": "over 50", "hole_masses_by_direction_mₑ": {"at 5° from the normal to the ab plane": "over 50", "along b": "over 50", "at 5° from a": "over 50"}, "hole_density_of_states_mass_mₑ": 18, "effective_density_of_valence_states_at_300_K_per_cm3": 1.9e+21, "valence_top_at": "Γ", "distance_to_the_next_valence_band_of_its_spin_eV": 0.13, "distance_to_the_valence_top_of_the_other_spin_eV": 0.27}, "ground_state": {"method": "r²SCAN", "program": "dft", "energy_above_hull_meV_per_atom": 63, "magnetic_order": "ferromagnetic", "kind_of_order_is_decided_in_this_method": false}, "notes_on_the_results": {"notes": ["Electrons, whose edge lies at a point near k = (0.33, 0, −0.37): 70 mₑ at 13° from [10−1], 150 at 11° from [101] and 620 along b, with a harmonic mean of 130. Their density-of-states mass, that of one band with both spins which would hold as many carriers as all their valleys do, is 20.8 mₑ. At the edge's own wavevector, the next band of its spin lies 4.78 eV higher. Among the states within 0.1 eV of the edge, that vertical distance falls to about 3.77 eV. The other spin's edge lies about 3.81 eV higher.", "Holes, whose edge lies at Γ: 52 mₑ at 5° from the normal to the ab plane, 84 along b and 330 at 5° from a, with a harmonic mean of 87. Their density-of-states mass, that of one band with both spins which would hold as many carriers as all their valleys do, is 17.8 mₑ. At the edge's own wavevector, the next band of its spin lies 0.27 eV lower. Among the states within 0.1 eV of the edge, that vertical distance falls to about 0.13 eV. The other spin's edge lies about 0.27 eV lower.", "The gap of these bands, 2.41 eV, is well under HSE06's, 4.39, so their edges may be other states than the real ones, or have other shapes.", "The remaining notes are on the crystal's structure and ground state.", "The magnetic order is undecided, since the lowest states are too close to rank with confidence."], "on_the_method": {"known_error": "We have no test on magnets or on bands as narrow as its electrons' and holes', whose masses depend strongly on the functional, and whose real carriers often hop as small polarons."}}, "run_times": {"this_property": ["r²SCAN single point with band energies, 5 runs (12 atoms, 192 k-points, spin-polarised): from 19 s (bands at 84 k-points) to 80 s (bands at 320 k-points) on 16 vCPUs (Intel Xeon), summing to 3.3 min.", "BoltzTraP2, band interpolation and Boltzmann transport (12 atoms, 11 bands, 84 irreducible k-points): 5 s on 4 vCPUs (Intel Xeon).", "Together these used 54 vCPU-minutes."]}}